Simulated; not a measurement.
{"formula": "HfCoRhCu", "space_group": "Pmmm", "property": "orbital make-up of the electronic states", "method": {"name": "r²SCAN, with Löwdin's projections of the states", "program": "our DFT code", "known_error": "In our tests on 61 crystals, our DFT code and VASP agreed within 0.05 eV on a centre and 1 point on a share nine times in ten, but another choice of orbitals often changes a share by 10 to 60% of itself, and typically moves a centre by 0.1 eV, or by 0.3 for an early metal's d and 0.7 for a metal's p."}, "notes": ["Our DFT code projects the states on free atoms' orbitals, made orthogonal by Löwdin's method, and our own script averages over energy, so counts and shares are approximate.", "A shell's centre is the mean energy of the middle 80% of its filled states, over all its element's atoms, and its marks are the means around their 10% and 90% points. Its count includes its share of the bonds, so a formally empty shell has one too.", "Energies are from the Fermi level, and states are counted down to −12 eV, or −17 for Hf 5d. A shell may have gaps between its marks, so its centre is a mean and needn't be a level. Weight in a distant band can pull a mark far out, and the centre too.", "Densities of states are of both spins, and are converged to about 5%, except beside narrow peaks and in dips. Those at the Fermi level are averaged over about 0.1 eV, so beside a steep edge they take in its tail.", "The rest of the states lies in shells that aren't named, such as most elements' outer s, or in no orbital, as between the atoms. Most metals' empty p shells aren't projected on, so their neighbours' counts and shares take in part of that weight.", "These states are calculated without spin–orbit coupling, which would split Hf 5d.", "The remaining notes are on the crystal's structure and ground state.", "r²SCAN puts the magnetic metals Cr, Fe and Co too low in energy beside many of their compounds, so one that has been made can seem unstable, most of all where that element is among its competing phases.", "r²SCAN can give a metal moments that are too large, or that the real one lacks, and can choose the wrong order."], "values": {"filled_shells": {"Hf 5d": {"electrons_per_atom": 3.1, "centre_eV": -3.27, "lower_mark_eV": -5.4, "upper_mark_eV": -1.0}, "Co 3d": {"electrons_per_atom": 7.9, "centre_eV": -2.0, "lower_mark_eV": -3.9, "upper_mark_eV": -0.7}, "Rh 4d": {"electrons_per_atom": 8.4, "centre_eV": -3.1, "lower_mark_eV": -5.0, "upper_mark_eV": -1.3}, "Cu 3d": {"electrons_per_atom": 9.6, "centre_eV": -3.48, "lower_mark_eV": -4.6, "upper_mark_eV": -2.1}}, "states_at_the_fermi_level_per_eV_per_atom": 0.39, "mean_states_per_eV_per_atom_in_ranges_from_the_fermi_level": {"−1.5 to 0 eV": 0.89, "−0.3 to 0 eV": 0.41, "0 to 0.3 eV": 0.45, "0 to 1.5 eV": 0.53}, "shares_at_the_fermi_level_percent": {"Co 3d": 55, "Rh 4d": 19, "Hf 5d": 9, "Cu 3d": 5, "the rest": 12}, "states_at_the_fermi_level_per_eV_per_atom_of_its_element": {"Hf 5d": 0.14, "Co 3d": 0.84, "Rh 4d": 0.29, "Cu 3d": 0.072}}, "structure": {"cell": {"a": 3.635, "b": 3.903, "c": 3.904}, "sites": [["Hf", "1a", 0, 0, 0], ["Co", "1f", 0.5, 0.5, 0], ["Rh", "1d", 0.5, 0, 0.5], ["Cu", "1g", 0, 0.5, 0.5]], "relaxed_in": "r²SCAN", "starting_structure": "a calculated one from the Alexandria database"}, "ground_state": {"method": "r²SCAN", "program": "our DFT code", "energy_above_hull_meV_per_atom": 86, "magnetic_order": "ferromagnetic"}, "notes_on_the_results": {"notes": ["Within 1.5 eV of the Fermi level the density of states, per eV and atom and averaged over about 0.1 eV, is highest (1.52) at −1.35 eV. Within 1.5 eV of the Fermi level it is lowest (0.32) at +0.70 eV."]}, "run_times": {"this_property": ["Our DFT code, r²SCAN single point with density of states (4 atoms, 810 k-points, 5,202-point k-mesh for the density of states, spin-polarised): 37 s on 16 vCPUs (AMD EPYC)."]}}